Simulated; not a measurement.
{"step": "CH3COH* → CH2COH* + H*", "face": "Rh(111)", "about": "Part of a network of reactions for the thermal atomic layer deposition of Rh on itself. The slab was cut from the crystal at rev-vdW-DF2's lattice (a = 3.811 Å), and is 6.6 Å thick, with its lowest 50% of atoms held. In rev-vdW-DF2's tests of this slab with Cl, CO and an adatom, a finer k-mesh than the energies' moved an energy of adsorption by up to 0.01 eV (0.6%), a wider cell (where the site was the same) by 0.04 eV (2.1%), and more held layers by 0.06 eV (3.0%), where the percentages are of those energies' mean size. The clean slab has no moment in rev-vdW-DF2, but r²SCAN+rVV10 has a magnetic state that is 3 meV an atom lower, which isn't used.", "method": "Plane-wave PAW DFT in our DFT code. rev-vdW-DF2 made the structures and vibrations, from starts that learned potentials proposed, and r²SCAN+rVV10, optB88-vdW and RPBE are single points on those structures. optB88-vdW is close kin to rev-vdW-DF2, so their agreement shows little, and RPBE has no dispersion, so it binds large fragments too weakly. A star marks what is adsorbed. Each fragment is alone in its cell on a clean face, where a film that grows is crowded and rough. Energies are electronic, with no zero-point energy unless they say so. The slab is Rh64, with its lowest 32 atoms held, in a cell of 1.01 nm² by 22.5 Å, with a dipole correction. Its k-mesh is 2×2 shifted for structures and 3×3 shifted for energies, which are extrapolated from a Gaussian smearing of 0.2 eV. Each energy had a search for lower electronic states. rev-vdW-DF2's also tested for a magnet, and the other methods have spin only where it found one. Wavenumbers are with the slab held still, so by the reduced mass the stretch of a bond to one of its atoms is too low, by up to about half where that atom is much the lighter. Reactants and products are each at their lowest found, and apart, from runs that aren't among those timed here. Atoms count as bonded within 1.22 times the sum of their covalent radii plus 0.1 Å, and hollows of different stacking aren't told apart.", "search": "The learned potential PET-MAD began 18 scans and 40 guesses with the bonds half made, and refined the lowest, which it also tried at 24 other places. Another learned potential climbed from 32 copies of the lowest tops. DFT tried 2 of the lowest paths, and a lower one may exist. Moves between sites and conformers are taken to be faster than the step. One calculator jumped between all these structures, which is the likely cause of any warning on its trajectory's energy.", "known_errors": ["Against 15 barriers of small molecules on Ru, Rh, Ir and NiAl, derived from measurements (three are those of functionals that match molecular beams, one of them RPBE), the mean absolute error was 0.41 eV (46% of the mean size) in rev-vdW-DF2, 0.50 (55%) in r²SCAN+rVV10, 0.35 (39%) in optB88-vdW and 0.16 (18%) in RPBE. On average rev-vdW-DF2 put the 7 from the gas 0.56 eV (77%) too low, the 5 splittings on the surface 0.29 eV (31%) too low and the 3 recombinations 0.28 eV (22%) too high. In rev-vdW-DF2, 29 differences between them of over 0.2 eV (0.87 on average) were 58% off, and 86% had the right sign. So rev-vdW-DF2 missed our pass mark (0.2 eV and 25%, with differences under 50% off and 85% right in sign). RPBE met it. Trends between faces are barely tested. No measured case had a halogen, a precursor or a large ligand, or was on Mo or a silicide.", "A random 162 steps were searched again on PET-MAD alone, about three times as hard and from another seed. In rev-vdW-DF2 its top was over 0.1 eV lower (about 14% of a typical barrier) in 24, and that much higher in 11. Only 10 of the lower ones were converged saddles that lead to the products, and those were at most 0.5 eV lower.", "As a test of the program alone, VASP made r²SCAN+rVV10 single points on the same structures for 1099 steps of smaller fragments without spin. Its barriers differed from our DFT code's by a mean 0.004 eV (0.6% of their mean size), and by at most 0.03."], "outcome": "The top is a saddle that was converged on DFT's forces, with a negative curvature along its mode. DFT relaxations from its two sides gave the structures before and after it. Those could stop at 0.05 eV/Å, so either may be a shelf and no true minimum.", "top_above_the_reactants_eV": {"rev-vdW-DF2": 0.49, "r²SCAN+rVV10": 0.47, "optB88-vdW": 0.61, "RPBE": 0.76, "range": "0.29 eV, 50% of their mean size (0.14 eV without RPBE)"}, "reaction_energy_eV": {"rev-vdW-DF2": -0.14, "r²SCAN+rVV10": -0.2, "optB88-vdW": -0.02, "RPBE": 0.17, "range": "0.37 eV, 279% of their mean size (0.18 eV without RPBE)", "signs": "differ, but only by RPBE's"}, "rates": {"about": "By transition-state theory, at kT/h over the highest in free energy of the top and the two sides, with no tunnelling, diffusion or count of equivalent paths. Where two fragments meet, a constant is per site, and is to be multiplied by both coverages. The adsorbate's atoms vibrate harmonically on a rigid slab, with imaginary modes and those under 50 cm⁻¹ raised to that, which understates the entropy of what is loosely bound.", "°C": [200, 300, 400], "forward": {"rev-vdW-DF2_zero_point_change_to_the_top_eV": -0.15, "rev-vdW-DF2_prefactor_over_the_top_at_300_°C_per_s": "4.2e+11", "log10_rate_constant_per_s": {"rev-vdW-DF2": [8.0, 8.7, 9.2], "r²SCAN+rVV10": [8.2, 8.9, 9.3], "optB88-vdW": [6.7, 7.6, 8.2], "RPBE": [5.1, 6.3, 7.1], "range": [3.1, 2.6, 2.2], "range_without_RPBE": [1.5, 1.3, 1.1]}}, "backward": {"rev-vdW-DF2_zero_point_change_to_the_top_eV": 0.0, "rev-vdW-DF2_prefactor_over_the_top_at_300_°C_per_s": "1.6e+13", "log10_rate_constant_per_s": {"rev-vdW-DF2": [6.5, 7.7, 8.6], "r²SCAN+rVV10": [6.0, 7.3, 8.3], "optB88-vdW": [6.4, 7.6, 8.5], "RPBE": [6.7, 7.9, 8.7], "range": [0.7, 0.6, 0.4], "range_without_RPBE": [0.5, 0.4, 0.3]}}}, "in_rev-vdW-DF2": {"apart": {"CH3COH*": "C to 1 Rh", "CH2COH*": "C to 1 Rh; C to 2 Rh", "H*": "H to 3 Rh"}, "along_the_path": {"before": {"eV_against_the_top_on_the_structures_mesh": -0.4, "parting_C1–H4_Å": 1.12, "bonded": "C to 2 Rh"}, "top": {"eV_against_the_top_on_the_structures_mesh": 0.0, "parting_C1–H4_Å": 1.53, "bonded": "C to 1 Rh; H to 1 Rh; C to 2 Rh"}, "after": {"eV_against_the_top_on_the_structures_mesh": -0.6, "parting_C1–H4_Å": 2.58, "bonded": "C to 1 Rh; H to 3 Rh; C to 2 Rh"}}, "at_the_top": {"bonds_to_the_slab_Å": {"C1–Rh(s)": [2.18], "H4–Rh(s)": [1.6], "C5–Rh(s)": [2.06, 2.07]}, "own_bonds_Å": {"C1–H2": 1.1, "C1–H3": 1.1, "C1–C5": 1.5, "C5–O6": 1.36, "O6–H7": 0.99}, "bader_charge_e": -0.05, "bader_charges_e": {"C1": -0.1, "H2": 0.06, "H3": 0.06, "H4": 0.05, "C5": 0.39, "O6": -1.04, "H7": 0.54}, "work_function_eV": {"clean": 5.43, "with_it": 5.11}, "d_band_centre_of_the_bonded_atoms_when_clean_eV": -1.77, "largest_move_of_a_slab_atom_Å": 0.13, "wavenumbers_cm-1": "853i 124 156 162 171 275 338 437 491 636 777 949 1067 1081 1131 1256 1372 1958 2928 2989 3361", "structure_Å": "C1 0.00 0.00 2.18; H2 -0.58 0.67 2.84; H3 0.24 -0.93 2.71; H4 -1.33 -0.44 1.55; C5 1.22 0.70 1.67; O6 1.98 1.16 2.70; H7 2.77 1.62 2.34; Rh(s) -0.61 -0.36 0.12; Rh(s) 2.13 -0.32 0.12; Rh(s) 0.78 2.00 0.12"}}, "run_times": ["a search for a fragment's poses with the learned potential PET-MAD (71 atoms): 386 s on 16 vCPUs (AMD EPYC).", "a search for a step's saddles with the learned potential PET-MAD (71 atoms): 356 s on 16 vCPUs (AMD EPYC).", "rev-vdW-DF2 search for a saddle and its ends in our DFT code, with the learned potential PET-MAD choosing the steps (71 atoms): 563 s on 16 vCPUs (AMD EPYC).", "rev-vdW-DF2 relaxation of a slab in our DFT code (64 atoms): 27 s on 16 vCPUs (AMD EPYC).", "rev-vdW-DF2 single point on a slab in our DFT code, with a search for lower electronic states, 3 runs (64 to 71 atoms): 21 to 392 s each on 16 vCPUs (AMD EPYC).", "r²SCAN+rVV10 single point on a slab in our DFT code, with a search for lower electronic states, 2 runs (64 to 71 atoms): 103 to 242 s each on 16 vCPUs (AMD EPYC).", "optB88-vdW single point on a slab in our DFT code, with a search for lower electronic states, 2 runs (64 to 71 atoms): 43 to 82 s each on 16 vCPUs (AMD EPYC).", "RPBE single point on a slab in our DFT code, with a search for lower electronic states, 2 runs (64 to 71 atoms): 26 to 65 s each on 16 vCPUs (AMD EPYC).", "searches for saddles and their ends with a learned potential, and not DFT (71 atoms): 17 s on one shared H100.", "rev-vdW-DF2 force constants of an adsorbate by finite differences in our DFT code, 2 runs (71 atoms): 384 to 485 s each on 16 vCPUs (AMD EPYC)."]}